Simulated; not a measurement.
{"material": "monolayer α-In₂Se₃ (tetrahedral In down) on NbS₂", "family": "contacts to monolayer semiconductors", "design": {"channel": "tetra-down-In2Se3", "contact": "NbS2", "face": null}, "system": "monolayer α-In₂Se₃ (tetrahedral In down) on NbS₂", "channel": "α-In₂Se₃ (tetrahedral In down)", "contact": "NbS₂", "contact_structure": "2H", "contact_face": "(0001)", "method": "One unstrained sheet on a slab of the contact, relaxed in r²SCAN+rVV10 by our DFT code, with 0.1 eV of Gaussian smearing, from a structure that the learned potential PET-MAD had chosen and relaxed. The free sheet's HSE06 band edges, with spin–orbit shifts from r²SCAN in VASP, are placed by the electrostatic potential at the sheet's innermost atoms. The values are the cells' weighted mean.", "check_against_measurements": {"summary": "Against published spectra of 18 monolayers on clean conductors (such as those of Bruix et al.), hole barriers were 0.20 eV off (root mean square, and 0.64 at worst), and the change from one channel to another 0.13 eV off, while three monolayer transistors' electron barriers (Xing et al. and Liu et al.) were 0.16 to 0.63 eV under the calculated ones. The change from one contact to another is much less sure: in those spectra it was 0.23 eV off, no better than predicting no change (0.20), and in devices, mostly of thicker flakes that were calculated as one sheet, it was 0.34 eV off against 0.42, a gain that rests on one laboratory's series, with only 5 of 14 large calculated changes measured at half their size or more. One more measured contact gave no result, as its relaxation didn't settle. A later comparison, with one spectrum each of MoSSe, WSSe, PtTe₂, phosphorene, arsenene and PbI₂ (such as that of Sakano et al.), was worse: their hole barriers were 0.38 eV off (0.73 for phosphorene), and a change of channel 0.41 eV, against 0.73 for predicting none. Beyond those, only the dichalcogenides of Mo and W, PtSe₂, InSe and GaSe were compared. The other properties, the metallic compounds and most of the other contacts weren't.", "properties": {"electron barrier": {"bar": "missed, with an error of 0.23 eV in a change of contact in spectra, against 0.20 for predicting no change, though it met the bar in devices and, over all the spectra, for a change of channel", "least_change_taken_as_resolved": "0.45 eV"}, "hole barrier": {"bar": "missed, with an error of 0.23 eV in a change of contact in spectra, against 0.20 for predicting no change, though it met the bar in devices and, over all the spectra, for a change of channel", "least_change_taken_as_resolved": "0.45 eV"}}, "failed": {"a barrier's change between two contacts, against spectra": "an error in a change of 0.23 eV, against a bar of 0.40 and 0.20 for predicting no change, though it beat that against devices"}}, "limits": "This is an ideal, clean and static contact to an undoped sheet, unlike a metal that is evaporated straight onto one. The free sheet's edges are moved rigidly, which leaves out the contact's screening of the gap and the mixing of their states. Barriers read from transistors can be far lower. Only pure Fe, Co and Ni have spin, and no charge density wave is looked for, though a contact's free top layer can relax into one. The sheet can shift one thin slab's work function by up to about 0.3 eV.", "notes": ["its edges are moved with the potential at its middle, so once carriers enter a band that lies on one side, the barriers can be off by about 0.3 eV"], "definitions": "The electron barrier is the sheet's conduction edge less the Fermi level, and the hole barrier the Fermi level less its valence edge. The spacing is between the two facing planes of atoms. The work of separation parts the two without letting either relax.", "free_sheet": {"structure": "α", "lattice_A": [4.028, 4.028], "ionisation_energy_eV": 5.498, "electron_affinity_eV": 3.96}, "values": {"electron_barrier_eV": 1.34, "hole_barrier_eV": 0.198, "work_function_of_slab_underside_eV": 6.296, "vacuum_level_change_on_adding_sheet_eV": 0.381, "rigid_work_of_separation_J_per_m2": 0.277, "spacing_between_outer_planes_A": 3.293}, "cells": [{"contact_thickness": "2 layers", "contact_strains": [0.0037, 0.0037], "area_A2": 126.45, "weight": 1, "values": {"electron_barrier_eV": 1.34, "hole_barrier_eV": 0.198, "work_function_of_slab_underside_eV": 6.296, "vacuum_level_change_on_adding_sheet_eV": 0.381, "rigid_work_of_separation_J_per_m2": 0.277, "spacing_between_outer_planes_A": 3.293}, "largest_force_eV_per_A": 0.018, "structure_from_learned_potential": {"cell_A": [[12.083, 0.0, 0.0], [-6.042, 10.465, 0.0], [0.0, 0.0, 33.264]], "symbols": ["Se", "In", "Se", "In", "Se", "Se", "In", "Se", "In", "Se", "Se", "In", "Se", "In", "Se", "Se", "In", "Se", "In", "Se", "Se", "In", "Se", "In", "Se", "Se", "In", "Se", "In", "Se", "Se", "In", "Se", "In", "Se", "Se", "In", "Se", "In", "Se", "Se", "In", "Se", "In", "Se", "S", "S", "S", "S", "S", "S", "S", "S", "S", "S", "S", "S", "S", "Nb", "Nb", "Nb", "Nb", "Nb", "Nb", "Nb", "Nb", "Nb", "Nb", "Nb", "Nb", "Nb", "S", "S", "S", "S", "S", "S", "S", "S", "S", "S", "S", "S", "S", "S", "S", "S", "S", "S", "S", "S", "S", "S", "S", "S", "S", "S", "Nb", "Nb", "Nb", "Nb", "Nb", "Nb", "Nb", "Nb", "Nb", "Nb", "Nb", "Nb", "Nb", "S", "S", "S", "S", "S", "S", "S", "S", "S", "S", "S", "S", "S"], "positions_A": [[1.093, 4.42, 19.51], [1.076, 6.73, 20.747], [1.096, 6.728, 23.268], [3.113, 5.553, 24.95], [1.093, 4.391, 26.247], [-0.948, 7.864, 19.514], [-0.935, 10.195, 20.729], [-0.919, 10.207, 23.253], [1.091, 9.04, 24.945], [-0.927, 7.876, 26.246], [-2.952, 11.374, 19.535], [-2.94, 13.71, 20.732], [-2.933, 13.707, 23.256], [-0.92, 12.529, 24.927], [-2.933, 11.37, 26.244], [5.132, 4.397, 19.519], [5.101, 6.715, 20.753], [5.114, 6.725, 23.275], [7.137, 5.558, 24.932], [5.132, 4.386, 26.25], [3.096, 7.882, 19.523], [3.104, 10.204, 20.749], [3.111, 10.206, 23.271], [5.12, 9.047, 24.955], [3.106, 7.88, 26.264], [1.096, 11.345, 19.514], [1.095, 13.679, 20.728], [1.095, 13.695, 23.251], [3.104, 12.53, 24.927], [1.092, 11.369, 26.248], [9.138, 4.393, 19.496], [9.114, 6.713, 20.73], [9.14, 6.724, 23.252], [11.165, 5.554, 24.923], [9.152, 4.392, 26.239], [7.096, 7.883, 19.516], [7.106, 10.212, 20.738], [7.126, 10.21, 23.261], [9.148, 9.047, 24.929], [7.14, 7.882, 26.253], [5.101, 11.388, 19.513], [5.115, 13.714, 20.726], [5.124, 13.704, 23.249], [7.138, 12.533, 24.928], [5.122, 11.38, 26.25], [-0.053, 0.041, 16.247], [3.18, 0.85, 16.171], [0.854, 3.228, 16.246], [-1.469, 5.68, 16.292], [-3.769, 8.114, 16.249], [6.395, 1.672, 16.23], [4.083, 4.045, 16.236], [1.772, 6.477, 16.288], [-0.548, 8.931, 16.239], [9.673, 2.456, 16.287], [7.348, 4.878, 16.285], [5.037, 7.288, 16.291], [2.702, 9.717, 16.284], [1.31, 1.377, 14.649], [4.57, 2.197, 14.636], [2.232, 4.606, 14.708], [-0.081, 7.019, 14.73], [-2.394, 9.427, 14.649], [7.824, 3.001, 14.718], [5.495, 5.409, 14.727], [3.172, 7.824, 14.743], [0.86, 10.249, 14.698], [-1.012, 3.796, 14.729], [-3.329, 6.21, 14.731], [6.431, 8.617, 14.715], [10.149, 0.579, 14.727], [-0.099, 0.018, 13.148], [3.172, 0.84, 13.093], [0.834, 3.277, 13.146], [-1.48, 5.674, 13.182], [-3.813, 8.065, 13.15], [6.452, 1.652, 13.133], [4.093, 4.094, 13.141], [1.774, 6.492, 13.179], [-0.524, 8.882, 13.142], [9.683, 2.453, 13.176], [7.351, 4.873, 13.177], [5.018, 7.28, 13.181], [2.72, 9.692, 13.174], [-0.465, 1.878, 10.106], [2.788, 2.683, 10.106], [0.465, 5.098, 10.106], [-1.859, 7.513, 10.106], [-4.183, 9.928, 10.106], [6.042, 3.488, 10.106], [3.718, 5.903, 10.106], [1.394, 8.318, 10.106], [5.112, 0.268, 10.106], [9.295, 4.293, 10.106], [6.971, 6.708, 10.106], [4.648, 9.123, 10.106], [8.366, 1.073, 10.106], [1.394, 1.342, 8.559], [4.648, 2.147, 8.559], [2.324, 4.562, 8.559], [0.0, 6.976, 8.559], [-2.324, 9.391, 8.559], [7.901, 2.952, 8.559], [5.577, 5.366, 8.559], [3.253, 7.781, 8.559], [0.93, 10.196, 8.559], [-0.93, 3.756, 8.559], [-3.253, 6.171, 8.559], [6.506, 8.586, 8.559], [10.224, 0.537, 8.559], [-0.465, 1.878, 7.0], [2.788, 2.683, 7.0], [0.465, 5.098, 7.0], [-1.859, 7.513, 7.0], [-4.183, 9.928, 7.0], [6.042, 3.488, 7.0], [3.718, 5.903, 7.0], [1.394, 8.318, 7.0], [5.112, 0.268, 7.0], [9.295, 4.293, 7.0], [6.971, 6.708, 7.0], [4.648, 9.123, 7.0], [8.366, 1.073, 7.0]]}, "structure_after_dft": {"cell_A": [[12.083, 0.0, 0.0], [-6.042, 10.465, 0.0], [0.0, 0.0, 33.264]], "symbols": ["Se", "In", "Se", "In", "Se", "Se", "In", "Se", "In", "Se", "Se", "In", "Se", "In", "Se", "Se", "In", "Se", "In", "Se", "Se", "In", "Se", "In", "Se", "Se", "In", "Se", "In", "Se", "Se", "In", "Se", "In", "Se", "Se", "In", "Se", "In", "Se", "Se", "In", "Se", "In", "Se", "S", "S", "S", "S", "S", "S", "S", "S", "S", "S", "S", "S", "S", "Nb", "Nb", "Nb", "Nb", "Nb", "Nb", "Nb", "Nb", "Nb", "Nb", "Nb", "Nb", "Nb", "S", "S", "S", "S", "S", "S", "S", "S", "S", "S", "S", "S", "S", "S", "S", "S", "S", "S", "S", "S", "S", "S", "S", "S", "S", "S", "Nb", "Nb", "Nb", "Nb", "Nb", "Nb", "Nb", "Nb", "Nb", "Nb", "Nb", "Nb", "Nb", "S", "S", "S", "S", "S", "S", "S", "S", "S", "S", "S", "S", "S"], "positions_A": [[1.102, 4.415, 19.486], [1.091, 6.731, 20.717], [1.089, 6.727, 23.238], [3.102, 5.558, 24.915], [1.083, 4.396, 26.231], [-0.937, 7.874, 19.492], [-0.92, 10.197, 20.724], [-0.925, 10.205, 23.243], [1.085, 9.044, 24.916], [-0.933, 7.877, 26.232], [-2.938, 11.377, 19.523], [-2.93, 13.714, 20.72], [-2.937, 13.704, 23.24], [-0.926, 12.534, 24.908], [-2.943, 11.373, 26.232], [5.138, 4.396, 19.496], [5.113, 6.721, 20.722], [5.111, 6.722, 23.242], [7.13, 5.559, 24.9], [5.121, 4.394, 26.234], [3.107, 7.882, 19.483], [3.117, 10.201, 20.72], [3.105, 10.204, 23.241], [5.113, 9.048, 24.917], [3.1, 7.883, 26.242], [1.1, 11.349, 19.498], [1.108, 13.686, 20.707], [1.091, 13.693, 23.229], [3.099, 12.535, 24.898], [1.088, 11.373, 26.233], [9.148, 4.393, 19.462], [9.128, 6.713, 20.704], [9.136, 6.72, 23.226], [11.156, 5.557, 24.894], [9.144, 4.395, 26.225], [7.113, 7.888, 19.488], [7.119, 10.212, 20.72], [7.123, 10.209, 23.24], [9.14, 9.047, 24.907], [7.129, 7.882, 26.234], [5.115, 11.383, 19.486], [5.122, 13.712, 20.701], [5.118, 13.702, 23.223], [7.128, 12.536, 24.904], [5.113, 11.38, 26.233], [0.01, -0.018, 16.192], [3.247, 0.806, 16.119], [0.917, 3.197, 16.188], [-1.396, 5.646, 16.235], [-3.706, 8.061, 16.191], [6.473, 1.635, 16.169], [4.14, 4.018, 16.172], [1.842, 6.448, 16.221], [-0.464, 8.892, 16.177], [9.746, 2.41, 16.231], [7.406, 4.838, 16.226], [5.095, 7.242, 16.225], [2.78, 9.674, 16.221], [1.352, 1.344, 14.608], [4.647, 2.171, 14.592], [2.278, 4.582, 14.64], [-0.024, 6.971, 14.658], [-2.326, 9.364, 14.603], [7.917, 2.981, 14.655], [5.573, 5.373, 14.653], [3.24, 7.789, 14.667], [0.946, 10.215, 14.634], [-0.969, 3.77, 14.665], [-3.254, 6.146, 14.666], [6.496, 8.56, 14.649], [10.216, 0.555, 14.66], [-0.021, -0.029, 13.098], [3.238, 0.803, 13.071], [0.899, 3.231, 13.098], [-1.403, 5.642, 13.113], [-3.735, 8.029, 13.098], [6.515, 1.627, 13.088], [4.148, 4.056, 13.09], [1.845, 6.466, 13.111], [-0.446, 8.864, 13.092], [9.754, 2.412, 13.11], [7.415, 4.84, 13.11], [5.083, 7.243, 13.112], [2.798, 9.661, 13.11], [-0.465, 1.878, 10.185], [2.788, 2.683, 10.185], [0.465, 5.098, 10.185], [-1.859, 7.513, 10.185], [-4.183, 9.928, 10.185], [6.042, 3.488, 10.185], [3.718, 5.903, 10.185], [1.394, 8.318, 10.185], [5.112, 0.268, 10.185], [9.295, 4.293, 10.185], [6.971, 6.708, 10.185], [4.648, 9.123, 10.185], [8.366, 1.073, 10.185], [1.394, 1.342, 8.642], [4.648, 2.147, 8.642], [2.324, 4.562, 8.642], [0.0, 6.976, 8.642], [-2.324, 9.391, 8.642], [7.901, 2.952, 8.642], [5.577, 5.366, 8.642], [3.253, 7.781, 8.642], [0.93, 10.196, 8.642], [-0.93, 3.756, 8.642], [-3.253, 6.171, 8.642], [6.506, 8.586, 8.642], [10.224, 0.537, 8.642], [-0.465, 1.878, 7.087], [2.788, 2.683, 7.087], [0.465, 5.098, 7.087], [-1.859, 7.513, 7.087], [-4.183, 9.928, 7.087], [6.042, 3.488, 7.087], [3.718, 5.903, 7.087], [1.394, 8.318, 7.087], [5.112, 0.268, 7.087], [9.295, 4.293, 7.087], [6.971, 6.708, 7.087], [4.648, 9.123, 7.087], [8.366, 1.073, 7.087]]}}], "notes_on_the_results": {"notes": ["the contact's top layer has distorted, by up to 0.08 Å, as in a charge density wave that fits this cell or by the sheet's pull, while the slab's bottom was held flat, so the barriers and the step in the vacuum level include any change that this makes in the contact", "the sheet is polar, so its ionisation energy and affinity are those of the side that faces the contact; on the free sheet's far side the vacuum level differs from that side's by +1.36 eV, in r²SCAN", "in the slab's own method the sheet's valence edge lies at −0.05 eV from the Fermi level, so with 0.1 eV of smearing holes enter that band and hold the Fermi level there; the hole barrier uses HSE06's edge with its spin–orbit shift, which lies at −0.15 eV from that one"]}, "run_times": ["starting structure from the learned potential PET-MAD (123 atoms): 28 s on 16 vCPUs (Intel Xeon).", "r²SCAN+rVV10 relaxation in our DFT code (123 atoms): 632 s on 60 vCPUs (AMD EPYC).", "r²SCAN+rVV10 single point in our DFT code (123 atoms): 206 s on 60 vCPUs (AMD EPYC).", "r²SCAN+rVV10 single points on the whole and its two parts in our DFT code (123 atoms): 265 s on 60 vCPUs (AMD EPYC)."]}